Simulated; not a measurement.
{"formula": "TbNiSb2", "space_group": "P4/nmm", "property": "electric field gradients and quadrupole couplings", "method": {"name": "r²SCAN", "program": "our DFT code", "known_error": "In our tests on 74 crystals, 83 quadrupole couplings of various elements lay typically 10% from the measured ones, and within 25% four times in five, though small ones can be far off."}, "notes": ["The gradients are for atoms at rest. Vzz is the tensor's principal value of largest size. A coupling is the size of eQVzz/h, for the isotope's tabulated quadrupole moment Q (Stone, IAEA, INDC(NDS)-0833, 2021). A site's number counts its element's sites in the structure's order.", "Spin–orbit coupling is left out, which can move the gradients at and beside Sb. In our tests it moved some heavy elements' by next to nothing, and Bi's in Bi₂Se₃ by over half.", "The gradient at Ni is less sure than the known error says. In our repeats of gradients over 0.3 × 10²¹ V/m² that passed our other checks, our DFT code's and VASP's sizes differed by over a quarter at 17 of 48 sites of Ni and 12 of 44 of Ir, against 4% of all others.", "In our tests on five metals of lanthanides with 4f in the core, each relaxed in both codes, our DFT code's and VASP's gradients at atoms other than the lanthanide and Pt differed by up to a quarter, and small ones and their asymmetries by more.", "Any hyperfine field from the 4f moments of Tb is left out.", "The remaining notes are on the crystal's structure and ground state.", "Tb is calculated as trivalent, with its 4f electrons held in the core, so their moment and levels are left out. Its PAW file is pslibrary's, regenerated with an added f projector that was set by agreement with VASP.", "The ground state's values with spin–orbit coupling are our DFT code's without it, plus the changes that VASP finds in r²SCAN, since our DFT code can't add it with our PAW files that hold 4f electrons in the core."], "caution": "Some of these results are doubtful; see the notes after them.", "values": {"sites": {"Tb": {"Vzz_1e21_V_per_m2": null}, "Ni": {"Vzz_1e21_V_per_m2": 1.08, "asymmetry": 0.0, "isotope": "61Ni", "quadrupole_coupling_size_MHz": 4.25, "highest_NQR_line_MHz": 2.12}, "Sb1": {"Vzz_1e21_V_per_m2": -33.8, "asymmetry": 0.0, "Vzz_axis": "along c", "isotope": "121Sb", "quadrupole_coupling_size_MHz": 444, "highest_NQR_line_MHz": 133}, "Sb2": {"Vzz_1e21_V_per_m2": 4.96, "asymmetry": 0.0, "Vzz_axis": "along c", "isotope": "121Sb", "quadrupole_coupling_size_MHz": 65.1, "highest_NQR_line_MHz": 19.5}}}, "structure": {"origin_choice": 2, "cell": {"a": 4.337, "c": 9.461}, "sites": [["Tb", "2c", 0.25, 0.25, 0.2389], ["Ni", "2a", 0.75, 0.25, 0], ["Sb", "2b", 0.75, 0.25, 0.5], ["Sb", "2c", 0.25, 0.25, 0.8629]], "relaxed_in": "r²SCAN", "starting_structure": "a calculated one from the Materials Project"}, "ground_state": {"method": "r²SCAN", "program": "our DFT code", "energy_above_hull_meV_per_atom": 58, "magnetic_order_without_4f_moments": "none"}, "notes_on_the_results": {"notes": ["In 10²¹ V/m², Vzz comes out as −3.89 (asymmetry 0.00) at Tb. That isn't given as a value, since the 4f electrons are frozen as a round shell, which leaves out their own gradient.", "By Löwdin's projections, Sb1's p orbital along the axis of Vzz holds 1.38 electrons, and the two across it 1.01 each on average; Sb2's p orbital along the axis of Vzz holds 1.23 electrons, and the two across it 1.26 each on average. These counts move charge from anions to cations, so they compare only between sites with like neighbours, and to about 0.03 electron. In our tests such counts followed large changes of a gradient, but not always those of about 10%.", "At Ni, a coarser mesh of k-points may change the gradient by up to a quarter, or by 0.04 × 10²¹ V/m² where it is small."]}, "run_times": {"this_property": ["Our DFT code, r²SCAN single point with electric field gradients (8 atoms, 2,250 k-points): 18 s on 16 vCPUs (AMD EPYC).", "Our DFT code, r²SCAN single point with electric field gradients (8 atoms, 1,152 k-points): 32 s on 4 vCPUs (AMD EPYC).", "Our DFT code, r²SCAN single point (8 atoms, 486 k-points): 25 s on 4 vCPUs (AMD EPYC).", "Together these used 8.6 vCPU-minutes."]}}